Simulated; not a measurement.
{"formula": "CsNp2F8", "space_group": "C2/m", "property": "magnetic ground state among collinear orders", "method": {"name": "r²SCAN", "program": "dft", "known_error": "On compounds of Ce, Yb and the actinides in our tests, it told rightly whether a magnet has a net moment or is an antiferromagnet in 29 of 41, and gave moments to 30 of 43 that have no magnetic order."}, "notes": ["The moments are spins alone, and a site's is that within a sphere whose radius is about 0.4 of its atom's shortest bond.", "The values with spin–orbit coupling rest on a further run, with no atom moved and the spins started along c. All the others leave it out. A small change in an actinide's spin doesn't show that the coupling matters little.", "The polarisation is averaged over about 0.1 eV.", "A partly filled 5f shell has several states in r²SCAN, and a calculation can end in one that is up to 0.1 eV per atom above the lowest, with another gap and another ranking of the magnetic orders.", "The moments on neptunium are the spins alone, without the orbital moment, which opposes the spin and is usually as large or larger. The real moments on neptunium, and their order, may be quite different, or they may vanish.", "r²SCAN can give a metal moments that are too large, or that the real one lacks, and can choose the wrong order."], "caution": "Some of these results are doubtful; see the notes after them.", "structure": {"cell": {"a": 7.254, "b": 11.236, "c": 4.52, "beta": 98.05}, "sites": [["Cs", "2a", 0, 0, 0], ["Np", "4h", 0, 0.3243, 0.5], ["F", "4g", 0, 0.2755, 0], ["F", "4i", 0.4063, 0, 0.2462], ["F", "8j", 0.1894, 0.1508, 0.5653]], "relaxed_in": "r²SCAN", "starting_structure": "a calculated one from the Alexandria database"}, "values": {"magnetic_order": "ferromagnetic", "kind_of_order_is_decided_in_this_method": false, "net_moment_μB_per_formula_unit": 7.0, "magnetisation_T": 0.45, "site_moments_μB": {"Np": 3.07}, "spin_polarisation_at_fermi_level_percent": 100, "whole_band_gap_of_the_insulating_spin_eV": 6.41, "with_spin_orbit": {"sizes_of_spin_moments_μB": {"Np": 2.94}, "net_spin_moment_μB_per_formula_unit": 6.74}, "without_it_on_the_same_k_points": {"sizes_of_spin_moments_μB": {"Np": 3.07}, "net_spin_moment_μB_per_formula_unit": 7.0}, "list_of_orders_from_another_structure_or_filling": [{"order": "spins opposed in none of the Np–Np pairs at 3.95 Å, half at 4.00 Å and none at 4.53 Å", "energy_meV_per_magnetic_atom": -27}, {"order": "spins opposed in all of the Np–Np pairs at 3.95 Å, half at 4.00 Å and none at 4.53 Å", "energy_meV_per_magnetic_atom": -24}, {"order": "spins opposed in all of the Np–Np pairs at 3.95 Å, half at 4.00 Å and all at 4.53 Å", "energy_meV_per_magnetic_atom": -22}, {"order": "parallel spins", "energy_meV_per_magnetic_atom": 0}]}, "ground_state": {"method": "r²SCAN", "program": "dft", "energy_above_hull_meV_per_atom": 0}, "notes_on_the_results": {"notes": ["By their coarse meshes of k-points, the list's energies can be several meV off.", "The magnetic order is undecided, since the lowest states are too close to rank with confidence. One of them has opposed spins and no net moment, and the values are for another. The pairs that F bridges at over 140° are Np–F–Np at 4.52 Å (153°).", "This is the lowest state found from 12 collinear starts. The list's distances and energies, per Np, are from rougher runs with fewer k-points, on the structure to which parallel spins first relaxed. With the two compared states relaxed and with the full k-points, the best other state lies 1.2 meV per Np higher. The list leaves out further states, from +1.8 up.", "Parallel spins gain 32 meV per Np by a distortion that changes the crystal's symmetry, to which an opposed order led, and the comparison allows for that. Much of that gain may come from another filling of the f orbitals, and not from the atoms' moves.", "A distortion to a lower symmetry strains the crystal by up to 0.2% and shifts atoms by up to 0.03 Å, which is averaged out in the structure that is given.", "The list is from before parallel spins gained 32 meV per Np, so its differences hold much of that gain, and aren't couplings of the spins.", "The ground state's Fermi level lies about 0.1 eV above a gap of about 0.5 eV, with 1 electron between them for every 11 atoms, and about 0.1 eV below a gap of about 1.0 eV, with 1 hole between them for every 11 atoms. It is a half-metal, with its gap in the minority spin. r²SCAN puts the filled 5f levels of neptunium too high and the empty ones too low, which can close a gap, and then makes its magnetic order and spin polarisation unreliable. Such salts are usually insulators, so the real crystal may well have a gap."]}}